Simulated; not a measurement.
{"formula": "Y7Fe4C9", "space_group": "C2/m", "property": "orbital make-up of the electronic states", "method": {"name": "r²SCAN, with Löwdin's projections of the states", "program": "our DFT code", "known_error": "In our tests on 61 crystals, our DFT code and VASP agreed within 0.05 eV on a centre and 1 point on a share nine times in ten, but another choice of orbitals often changes a share by 10 to 60% of itself, and typically moves a centre by 0.1 eV, or by 0.3 for an early metal's d and 0.7 for a metal's p."}, "notes": ["Our DFT code projects the states on free atoms' orbitals, made orthogonal by Löwdin's method, and our own script averages over energy, so counts and shares are approximate.", "A shell's centre is the mean energy of the middle 80% of its filled states, over all its element's atoms, and its marks are the means around their 10% and 90% points. Its count includes its share of the bonds, so a formally empty shell has one too.", "Energies are from the Fermi level, and states are counted down to −12 eV, or −17 for Y 4d and C 2p. A shell may have gaps between its marks, so its centre is a mean and needn't be a level. Weight in a distant band can pull a mark far out, and the centre too.", "Densities of states are of both spins, and are converged to about 5%, except beside narrow peaks and in dips. Those at the Fermi level are averaged over about 0.1 eV, so beside a steep edge they take in its tail.", "The rest of the states lies in shells that aren't named, such as most elements' outer s, or in no orbital, as between the atoms. Most metals' empty p shells aren't projected on, so their neighbours' counts and shares take in part of that weight.", "The d shell of Y is wide enough to take in part of the neighbours' states, so its weight in the filled states and at the Fermi level can be too high.", "The remaining notes are on the crystal's structure and ground state.", "r²SCAN puts the magnetic metals Cr, Fe and Co too low in energy beside many of their compounds, so one that has been made can seem unstable, most of all where that element is among its competing phases.", "r²SCAN can give a metal moments that are too large, or that the real one lacks, and can choose the wrong order."], "structure": {"cell": {"a": 11.254, "b": 5.044, "c": 11.212, "beta": 110.47}, "sites": [["Y", "2a", 0, 0, 0], ["Y", "4i", 0.1418, 0, 0.6267], ["Y", "4i", 0.1441, 0, 0.3156], ["Y", "4i", 0.3795, 0, 0.1569], ["Fe", "4i", 0.3606, 0, 0.8606], ["Fe", "4i", 0.4353, 0, 0.5683], ["C", "2b", 0, 0.5, 0], ["C", "4i", 0.0783, 0, 0.8221], ["C", "4i", 0.2042, 0, 0.8645], ["C", "4i", 0.3806, 0, 0.7077], ["C", "4i", 0.388, 0, 0.3863]], "relaxed_in": "r²SCAN", "starting_structure": "a guess, made by putting other elements into a known structure and scaling its cell"}, "values": {"filled_shells": {"Y 4d": {"electrons_per_atom": 2.0, "centre_eV": -2.99, "lower_mark_eV": null, "upper_mark_eV": -0.6}, "Fe 3d": {"electrons_per_atom": 6.7, "centre_eV": -2.72, "lower_mark_eV": -5.3, "upper_mark_eV": -1.0}, "C 2p": {"electrons_per_atom": 3.3, "centre_eV": -4.03, "lower_mark_eV": -6.7, "upper_mark_eV": -1.6}}, "states_at_the_fermi_level_per_eV_per_atom": 0.15, "mean_states_per_eV_per_atom_in_ranges_from_the_fermi_level": {"−1.5 to 0 eV": 0.45, "−0.3 to 0 eV": 0.19, "0 to 0.3 eV": 0.24, "0 to 1.5 eV": 0.5}, "shares_at_the_fermi_level_percent": {"Y 4d": 42, "Fe 3d": 29, "C 2p": 20, "the rest": 8}, "states_at_the_fermi_level_per_eV_per_atom_of_its_element": {"Y 4d": 0.18, "Fe 3d": 0.22, "C 2p": 0.064}}, "ground_state": {"method": "r²SCAN", "program": "our DFT code", "energy_above_hull_meV_per_atom": 15, "magnetic_order": "antiferromagnetic"}, "notes_on_the_results": {"notes": ["Part of Y 4d lies far down, among the s bands, which pull its lower mark down to −9.0 eV, so that isn't given as a value.", "Within 1.5 eV of the Fermi level the density of states, per eV and atom and averaged over about 0.1 eV, is highest (0.98) at the lower end of that range. Within 1.5 eV of the Fermi level it is lowest (0.14) at −0.05 eV."]}, "run_times": {"this_property": ["Our DFT code, r²SCAN single point with density of states (20 atoms, 8×8×8 k-mesh, 15×15×15 k-mesh for the density of states, spin-polarised): 14 min on 16 vCPUs (AMD EPYC)."]}}